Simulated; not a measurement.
{"formula": "LiCoRuF6", "space_group": "P-31c", "property": "orbital make-up of the electronic states", "method": {"name": "r²SCAN+U (U = 2.3 eV on Co), with Löwdin's projections of the states", "program": "our DFT code", "known_error": "In our tests on eleven compounds of Cr to Ni, VASP's U, which acts on other orbitals than our DFT code's, gave the d states 1 to 9 points more of the valence edge, in one made the lowest empty state another band's, and moved the d states' centre up by up to 0.4 eV and the anion's p down by up to 0.6 in the five where those were compared, while another choice of orbitals often changes a share by 10 to 60% of itself."}, "notes": ["Our DFT code projects the states on free atoms' orbitals, made orthogonal by Löwdin's method, and our own script averages over energy, so counts and shares are approximate.", "A shell's centre is the mean energy of the middle 80% of its filled states, over all its element's atoms, and its marks are the means around their 10% and 90% points. Its count includes its share of the bonds, so a formally empty shell has one too.", "What a shell has below the lowest energy that is counted, as in the 2s bands of N, O and F, is left out, so its count can be short.", "Energies are from the valence-band top, and states are counted down to −12 eV. A shell may have gaps between its marks, so its centre is a mean and needn't be a level. Weight in a distant band can pull a mark far out, and the centre too.", "The U lowers the filled states of the shell that it acts on and raises the empty ones, so these figures depend on its size.", "The shares of the highest filled and the lowest empty state are means over any states that are degenerate with them. Those within 0.3 eV can differ, since a flatter band nearby can outweigh that state.", "The rest of the states lies in shells that aren't named, such as most elements' outer s, or in no orbital, as between the atoms. Most metals' empty p shells aren't projected on, so their neighbours' counts and shares take in part of that weight.", "The remaining notes are on the crystal's structure and ground state.", "r²SCAN+U can choose the wrong magnetic order, or give one to a crystal that really has none."], "caution": "The crystal's structure or ground state is in some doubt; see the notes after the results.", "values": {"filled_shells": {"Co 3d": {"electrons_per_atom": 7.1, "centre_eV": -3.49, "lower_mark_eV": -6.8, "upper_mark_eV": -1.6}, "Ru 4d": {"electrons_per_atom": 6.0, "centre_eV": -2.19, "lower_mark_eV": -7.1, "upper_mark_eV": -0.1}, "F 2p": {"electrons_per_atom": 5.7, "centre_eV": -5.48, "lower_mark_eV": -7.2, "upper_mark_eV": -3.6}}, "shares_within_0.3_eV_of_the_valence_band_top_percent": {"Ru 4d": 80, "F 2p": 16, "Co 3d": 2, "the rest": 1}, "shares_within_0.3_eV_of_the_conduction_band_bottom_percent": {"Ru 4d": 84, "F 2p": 14, "Co 3d": 1, "the rest": 1}, "shares_of_the_highest_filled_state_percent": {"Ru 4d": 78, "F 2p": 18, "Co 3d": 4, "the rest": 1}, "shares_of_the_lowest_empty_state_percent": {"Ru 4d": 83, "F 2p": 11, "Co 3d": 5, "the rest": 1}, "other_spins_edge_below_the_valence_band_top_eV": 0.29, "other_spins_edge_above_the_conduction_band_bottom_eV": 1.29, "top_and_bottom_have_opposite_spins": false}, "structure": {"cell": {"a": 5.064, "c": 8.819}, "sites": [["Li", "2c", "1/3", "2/3", 0.25], ["Co", "2d", "2/3", "1/3", 0.25], ["Ru", "2b", 0, 0, 0], ["F", "12i", 0.0062, 0.3324, 0.1277]], "relaxed_in": "r²SCAN+U (U = 2.3 eV on Co)", "starting_structure": "a calculated one from the Alexandria database"}, "ground_state": {"method": "r²SCAN+U", "program": "our DFT code", "energy_above_hull_meV_per_atom": 34, "magnetic_order": "ferromagnetic", "kind_of_order_is_decided_in_this_method": false}, "notes_on_the_results": {"notes": ["The remaining notes are on the crystal's structure and ground state.", "The magnetic order is undecided, since the lowest states are too close to rank with confidence.", "The electrons with a U may settle in several states, and this is the lowest that a search found in this cell.", "The crystal has moments on Ru, which has no U, and in our tests on such compounds the gap in r²SCAN+U was typically a third of HSE06's.", "The ground state leaves out spin–orbit coupling, which is strong on Ru, and can change or remove the moments, and with them the order and any gap."]}, "run_times": {"this_property": ["Our DFT code, r²SCAN+U single point with density of states (18 atoms, 196 k-points, 1,183-point k-mesh for the density of states, spin-polarised): 44 s on 16 vCPUs (Intel Xeon)."]}}